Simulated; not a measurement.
{"formula": "CsCaHF2", "space_group": "P4/mmm", "property": "relaxed structure and formation energy", "method": {"name": "r²SCAN", "program": "dft", "known_error": "On oxides and halides in our tests, it missed measured formation enthalpies by 0.07 eV per atom and volumes by 1% on average. Its competing phases and elements may have used any of our builds. Put on one zero, their energies agreed within 0.13 meV per atom in nine of ten, but about one magnetic run in fifty ended in another state."}, "notes": ["A learned potential took the relaxation's first steps, and DFT finished it. No distortion of lower symmetry was looked for, except any that an order of spins or orbitals brings, so the crystal may be unstable against one.", "The hull is built from a list of measured and predicted phases of these elements, in the same method. Most of those were relaxed by a learned potential and then loosely by DFT, which in a few left the potential's cell as it was.", "The formation energy leaves out zero-point energy, which matters with so much hydrogen.", "The formation energy is relative to bcc Cs, fcc Ca, H₂ molecules and F₂ molecules.", "Our list of phases has no other structure of this formula, so none was compared.", "The gap in r²SCAN is typically 20 to 30% too narrow, by our tests."], "values": {"formation_energy_eV_per_atom": -2.663, "energy_above_hull_meV_per_atom": 3, "cohesive_energy_eV_per_atom": 4.03, "band_gap_eV": 4.91, "gap_is_direct": true, "least_direct_gap_eV": 4.91, "density_g_per_cm3": 3.77, "volume_Å3_per_atom": 18.67, "magnetic_order": "none", "dimensions_of_bonding": 3, "is_polar": false, "nearest_neighbours_Å": {"Ca–F": 2.26, "Ca–H": 2.28, "Cs–H": 3.2}, "neighbours": {"Cs": "4 H at 3.20 Å and 8 F at 3.21 Å [CsH₄F₈ cuboctahedron]", "Ca": "4 F at 2.26 Å and 2 H at 2.28 Å [CaF₄H₂ octahedron]", "H": "2 Ca at 2.28 Å (180° apart) and 4 Cs at 3.20 Å", "F": "2 Ca at 2.26 Å (180° apart) and 4 Cs at 3.21 Å"}, "shortest_distances_of_other_pairs_Å": {"Cs–Ca": 3.93}, "lowest_mixture_of_other_formulas": [{"formula": "CsCaF3", "space_group": "Pm-3m", "share_of_atoms": 0.5, "formation_energy_eV_per_atom": -3.74, "structure_is_from": "the Materials Project"}, {"formula": "Cs2CaH2F2", "space_group": "I4/mmm", "share_of_atoms": 0.35, "formation_energy_eV_per_atom": -1.984, "structure_is_from": "OQMD"}, {"formula": "CaH2", "space_group": "Pnma", "share_of_atoms": 0.15, "formation_energy_eV_per_atom": -0.673, "structure_is_from": "the Materials Project"}], "energy_above_that_mixture_meV_per_atom": 3}, "structure": {"cell": {"a": 4.523, "c": 4.562}, "sites": [["Cs", "1a", 0, 0, 0], ["Ca", "1d", 0.5, 0.5, 0.5], ["H", "1c", 0.5, 0.5, 0], ["F", "2e", 0, 0.5, 0.5]], "relaxed_in": "r²SCAN", "before_relaxation": {"source": "a calculated one from the Alexandria database", "space_group": "P4/mmm", "cell": {"a": 4.575, "c": 4.615}, "sites": [["Cs", "1a", 0, 0, 0], ["Ca", "1d", 0.5, 0.5, 0.5], ["H", "1c", 0.5, 0.5, 0], ["F", "2e", 0, 0.5, 0.5]]}}, "notes_on_the_results": {"notes": ["Through its 2 H and 4 F, Ca shares corners with 6 Ca (Ca–F/H–Ca 180°). That count leaves out Cs.", "No moments survive from a start with parallel spins.", "The band gap is direct, at R."]}, "run_times": {"relaxation_and_ground_state": ["The learned potential PET-MAD, first guess at the structure, which DFT may not use (5 atoms): 14 s on 4 vCPUs (AMD EPYC).", "r²SCAN single point, 2 runs (5 atoms): 7 s (5×5×5 k-mesh, spin-polarised) and 7 s (392 k-points) on 4 vCPUs (Intel Xeon).", "r²SCAN relaxation (5 atoms, 5×5×5 k-mesh, 4 steps): 8 s on 4 vCPUs (Intel Xeon).", "r²SCAN single point with band energies, 3 runs (5 atoms, 5×5×5 k-mesh): from 3 s (bands at 13 k-points) to 8 s (bands at 89 k-points) on 4 vCPUs, summing to 16 s.", "Together these used 3.5 vCPU-minutes."]}}